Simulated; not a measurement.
{"formula": "Ni8SbAs2", "space_group": "C2/m", "property": "Mössbauer parameters", "of": {"nucleus": "121Sb"}, "method": {"name": "r²SCAN", "program": "dft", "known_error": "In our tests its isomer shifts missed 16 measured ones by 0.5 mm/s on average, and its quadrupole couplings missed 83 measured ones of various elements, three of them Sb's, by 10% in the median."}, "notes": ["The parameters are for atoms at rest. Velocities are for the γ ray of 37.13 keV. The coupling is eQVzz, for the ground level's tabulated quadrupole moment Q of −543 mb (Stone, IAEA, INDC(NDS)-0833, 2021).", "The isomer shift is against InSb, from the density at the nucleus by a straight line that is fitted to the measured shifts of 16 sites. In our tests that line put InSb itself at +0.47 mm/s, and not at zero. How well it ranks similar crystals hasn't been tested.", "Spin–orbit coupling is left out, which can move the gradients at and beside Sb. In our tests it moved some heavy elements' by next to nothing, and Bi's in Bi₂Se₃ by over half."], "structure": {"cell": {"a": 6.379, "b": 12, "c": 4.452, "beta": 128.21}, "sites": [["Ni", "4g", 0, 0.1173, 0], ["Ni", "4i", 0.4098, 0, 0.1648], ["Ni", "8j", 0.2391, 0.3161, 0.2492], ["Sb", "2c", 0, 0, 0.5], ["As", "4h", 0, 0.3395, 0.5]], "relaxed_in": "r²SCAN", "starting_structure": "a calculated one from the Alexandria database"}, "values": {"sites": {"Sb": {"isomer_shift_mm_per_s": 2.98, "quadrupole_coupling_mm_per_s": -5.97, "Vzz_1e21_V_per_m2": 13.6, "asymmetry": 0.4, "Vzz_axis": "at 79° to its shortest bond (to Ni)"}}}, "ground_state": {"method": "r²SCAN", "program": "dft", "energy_above_hull_meV_per_atom": 22, "magnetic_order": "none"}, "notes_on_the_results": {"notes": ["By Löwdin's projections, Sb's valence shell holds 1.58 s and 3.70 p electrons, of which the p orbital along the axis of Vzz holds 1.18 electrons, and the two across it 1.26 each on average. These counts move charge from anions to cations, so they compare only between sites with like neighbours, and to about 0.03 electron. In our tests an imbalance of under 0.2 electron followed the gradient poorly. In a few test crystals an s electron was worth about −19 mm/s of shift, and a p electron +1."]}, "run_times": {"this_property": ["r²SCAN single point with electric field gradients, 2 runs (11 atoms): 18 s (660 k-points) and 39 s (1,440 k-points) on 16 vCPUs (AMD EPYC).", "r²SCAN single point (11 atoms, 660 k-points): 30 s on 16 vCPUs (AMD EPYC).", "Together these used 23 vCPU-minutes."]}}